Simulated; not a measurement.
{"formula": "FeV3S6", "space_group": "P6_322", "property": "orbital make-up of the electronic states", "method": {"name": "r²SCAN, with Löwdin's projections of the states", "program": "our DFT code", "known_error": "In our tests on 61 crystals, our DFT code and VASP agreed within 0.05 eV on a centre and 1 point on a share nine times in ten, but another choice of orbitals often changes a share by 10 to 60% of itself, and typically moves a centre by 0.1 eV, or by 0.3 for an early metal's d and 0.7 for a metal's p."}, "notes": ["Our DFT code projects the states on free atoms' orbitals, made orthogonal by Löwdin's method, and our own script averages over energy, so counts and shares are approximate.", "A shell's centre is the mean energy of the middle 80% of its filled states, over all its element's atoms, and its marks are the means around their 10% and 90% points. Its count includes its share of the bonds, so a formally empty shell has one too.", "Energies are from the Fermi level, and states are counted down to −12 eV, or −17 for V 3d and S 3p. A shell may have gaps between its marks, so its centre is a mean and needn't be a level. Weight in a distant band can pull a mark far out, and the centre too.", "Densities of states are of both spins, and are converged to about 5%, except beside narrow peaks and in dips. Those at the Fermi level are averaged over about 0.1 eV, so beside a steep edge they take in its tail.", "The rest of the states lies in shells that aren't named, such as most elements' outer s, or in no orbital, as between the atoms. Most metals' empty p shells aren't projected on, so their neighbours' counts and shares take in part of that weight.", "The remaining notes are on the crystal's structure and ground state.", "Without a U, r²SCAN can turn an insulating sulfide or selenide with moments into a metal, as r²SCAN did GaV₄S₈ in our tests, though most such metals had no gap in HSE06 either.", "r²SCAN can give a metal moments that are too large, or that the real one lacks, and can choose the wrong order."], "caution": "The crystal's structure or ground state is in some doubt; see the notes after the results.", "structure": {"cell": {"a": 5.571, "c": 12.077}, "sites": [["Fe", "2c", "1/3", "2/3", 0.25], ["V", "2a", 0, 0, 0], ["V", "4f", "1/3", "2/3", 0.5033], ["S", "12i", 0.0023, 0.3352, 0.3789]], "relaxed_in": "r²SCAN", "starting_structure": "a guess, made by putting other elements into another crystal's structure, and relaxing or resizing it with learned potentials"}, "values": {"filled_shells": {"Fe 3d": {"electrons_per_atom": 6.4, "centre_eV": -3.03, "lower_mark_eV": -5.4, "upper_mark_eV": -0.4}, "V 3d": {"electrons_per_atom": 3.9, "centre_eV": -2.43, "lower_mark_eV": -6.8, "upper_mark_eV": -0.4}, "S 3p": {"electrons_per_atom": 4.5, "centre_eV": -3.95, "lower_mark_eV": -6.2, "upper_mark_eV": -1.8}}, "states_at_the_fermi_level_per_eV_per_atom": 0.41, "mean_states_per_eV_per_atom_in_ranges_from_the_fermi_level": {"−1.5 to 0 eV": 0.53, "−0.3 to 0 eV": 0.61, "0 to 0.3 eV": 0.27, "0 to 1.5 eV": 0.47}, "shares_at_the_fermi_level_percent": {"V 3d": 70, "S 3p": 14, "Fe 3d": 12, "the rest": 5}, "states_at_the_fermi_level_per_eV_per_atom_of_its_element": {"Fe 3d": 0.49, "V 3d": 0.96, "S 3p": 0.098}}, "ground_state": {"method": "r²SCAN", "program": "our DFT code", "energy_above_hull_meV_per_atom": 59, "magnetic_order": "antiferromagnetic"}, "notes_on_the_results": {"notes": ["Within 1.5 eV of the Fermi level the density of states, per eV and atom and averaged over about 0.1 eV, is highest (1.08) at +1.10 eV. Within 1.5 eV of the Fermi level it is lowest (0.092) at +0.45 eV.", "The remaining notes are on the crystal's structure and ground state.", "Another structure of this formula, one from the Materials Project in space group R-3, lies 10 meV per atom below the crystal.", "A non-collinear magnetic order, of which none was calculated, is likely to be lower.", "In its magnetic order, a distortion strains the crystal by up to 0.3% and shifts atoms by up to 0.03 Å, which is averaged out in the structure that is given."]}, "run_times": {"this_property": ["Our DFT code, r²SCAN single point with density of states (40 atoms, 84 k-points, 504-point k-mesh for the density of states, spin-polarised): 26 min on 16 vCPUs (AMD EPYC)."]}}